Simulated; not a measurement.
{"formula": "Sr6AlSb2", "space_group": "P-62m", "property": "Bader charges", "method": {"name": "r²SCAN+rVV10, with Bader's analysis of the density", "program": "our DFT code", "known_error": "In our tests on over 100 crystals, our DFT code's and VASP's mean charges of an element differed by 0.01 e in the median, and by about 0.3 e at most, in perchlorates, where our DFT code's match a calculation with all the electrons."}, "notes": ["Sites are numbered by element in the order of the structure's list, and are given only where an element's atoms differ by 0.05 e or more.", "A Bader charge is not an oxidation state: in a salt it's usually smaller, and in an alloy it also counts how the atoms share the space.", "Our own script averages the atoms' charges, and gives any maximum of the density on a bond between two like atoms of a non-metal or metalloid to those atoms.", "Electrons between the atoms, as in an electride, count as an atom's unless the density has a maximum there.", "The values leave out spin–orbit coupling."], "caution": "The crystal's structure or ground state is in some doubt; see the notes after the results.", "structure": {"cell": {"a": 8.71, "c": 5.119}, "sites": [["Sr", "3f", 0.4125, 0, 0], ["Sr", "3g", 0.7463, 0, 0.5], ["Al", "1a", 0, 0, 0], ["Sb", "2d", "1/3", "2/3", 0.5]], "relaxed_in": "r²SCAN+rVV10", "starting_structure": "a calculated one from the Alexandria database"}, "values": {"mean_charges_e": {"Sr": 1.21, "Al": -2.87, "Sb": -2.2}, "charges_of_unlike_sites_e": {"Sr1": 1.25, "Sr2": 1.18}, "mean_basin_volumes_Å3": {"Sr": 24.9, "Al": 65.8, "Sb": 60.6}}, "ground_state": {"method": "r²SCAN+rVV10", "program": "our DFT code", "energy_above_hull_meV_per_atom": 42, "magnetic_order": "ferromagnetic", "kind_of_order_is_decided_in_this_method": false}, "notes_on_the_results": {"notes": ["The remaining notes are on the crystal's structure and ground state.", "The magnetic order is undecided, since a rougher run with opposed spins, which are slight within the atomic spheres, ended near or below parallel spins and wasn't followed up. DFT often gives a metal weak moments that the real one lacks, so this one's may not be real."]}, "run_times": {"this_property": ["Our DFT code, r²SCAN+rVV10 single point with Bader charges (9 atoms, 360 k-points, spin-polarised): 48 s on 16 vCPUs (AMD EPYC)."]}}